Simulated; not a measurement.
{"material": "amorphous SiO₂/largely crystalline HfO₂ with an oxide layer of 50% In and 50% Mo", "family": "dipole layers between amorphous silica and largely crystalline hafnia", "design": {"dopant": "Mo", "codopant": "In", "share": 50}, "added_cations_1e14_per_cm2": {"In": 3.63, "Mo": 3.63}, "method": "Learned potentials made this structure. NEP89 quenched the two films, and PET-MAD relaxed them, and then, with every mass set to 25 u, melted the middle of the stack at 5000 K, held it at 3200 K for 4.5 ps, cooled it to 1400 K in 9 ps and then to 100 K, and relaxed it. r²SCAN at 500 eV (PAW, Γ point, dipole correction) then relaxed it for up to 12 steps, towards 0.12 eV/Å. Atoms tagged 0 stayed where the potentials put them, and those tagged 2 moved as one body. The undoped stacks' and crystalline oxides' values were calculated beforehand in the DFT code, with the same PAW files. A threshold shift is the vacuum step of a blank, which is the same stack with a layer of HfO₂, less this stack's.", "check_against_measurements": "This method missed its check: for six elements, differences between mean shifts were 0.32 V off, where 0.25 was allowed and predicting no change gives 0.44. That supports a large change's direction, and not its size. The other quantities are unchecked. No measured shift was compared for In. No measured shift was compared for Mo.", "limits": "There is no silicon channel, gate metal or fixed charge, and the layer was put at the interface by hand. The potentials have no explicit long-range electrostatics. PET-MAD's energies favour large dipoles more than r²SCAN's do, so it probably exaggerates differences between layers. The slab's free faces can set its gap. The melt's height is fixed by an assumed volume for each oxide, which the added thickness mostly repeats.", "note": "This is one small glass. Its step scatters from glass to glass by 0.6 to 1.2 V, depending on the layer, so only the mean of many is a prediction. A state's shares are as the DFT code divides it among the atoms, and another division would give other shares.", "zero_of_the_shifts": "The blank only adds HfO₂ to HfO₂, which should shift nothing, yet its vacuum step lies 0.26 ± 0.05 V from that of the stack with no layer, for an unknown cause. So the zero of these shifts is unsure by about that much, and those from the blank were mostly more negative than the measured ones. This layer's mean shift is negative from the blank and positive from the stack with no layer, so the calculation doesn't show which way it moves a threshold.", "threshold_shift_of_all_cells_V": {"mean": -0.236, "standard_error": 0.079, "cells": 126, "mean_from_the_stack_with_no_layer": 0.022}, "r2SCAN": {"vacuum_step_hafnia_less_silica_eV": -1.466, "slab_gap_eV": 2.122, "highest_filled_state_shares": {"O": 0.96, "Si": 0.0, "Hf": 0.02, "Mo": 0.0, "In": 0.02}, "lowest_empty_state_shares": {"O": 0.38, "Si": 0.01, "Hf": 0.01, "Mo": 0.57, "In": 0.03}, "threshold_shift_V": 0.17, "largest_force_left_eV_per_angstrom": 0.089, "dopants": {"In": {"effective_coordination_number": 4.68, "oxygen_bond_angstrom": 2.114, "share_of_its_oxygens_on_Si": 0.33, "share_of_its_oxygens_on_Hf": 0.56}, "Mo": {"effective_coordination_number": 4.46, "oxygen_bond_angstrom": 1.833, "share_of_its_oxygens_on_Si": 0.16, "share_of_its_oxygens_on_Hf": 0.58}}, "Si_O_Si_bridges": 42, "oxygens_on_one_Si": 12, "O_O_bonds": 0}, "structure_from_the_learned_potentials": {"cell_angstrom": [10.5, 10.5, 30.0], "elements": "O O Si O O O O Si O O O Si O O O Si O Si Si O O O O O O O Si O Si Si O O O Si O O Si O Si O Si O O O O Si O O Si O Si O O O O Si O O Si O O Si Si O O Si Si O Si Si O O O O Hf O O O O O O O O O Hf Hf O Hf Hf O O Hf O Hf O O O Hf O Hf Hf O O O O O O Hf Hf O O O Hf Hf O O Hf O Hf O O Hf O O O Hf O O O O Hf Hf O Hf O O O Hf O O O O Hf Hf Mo Mo O In In O O O O O In O O O O O O O O O O O Mo In O Mo", "tags": "10001001100001100100101100100110101011111001100111110011100001001111001122121112221222121112211211212121222122111212121122221221111222112111212111111111111111111111111111", "positions_angstrom": [[6.396, 9.122, 9.956], [10.329, 9.98, 5.524], [3.38, 1.358, 6.228], [6.757, 5.049, 8.421], [0.256, 9.522, 10.288], [6.169, 8.656, 5.724], [4.841, 9.188, 7.906], [4.228, 7.246, 10.991], [7.06, 8.904, 16.559], [3.032, 5.545, 5.299], [8.821, 7.913, 5.6], [7.364, 7.682, 6.268], [7.902, 3.769, 6.452], [8.224, 7.302, 10.263], [2.942, 2.136, 10.372], [0.332, 0.782, 6.343], [10.494, 8.426, 7.633], [4.102, 2.075, 9.249], [10.331, 9.633, 8.722], [9.469, 2.91, 8.448], [9.145, 4.847, 10.385], [4.723, 3.605, 9.048], [4.492, 6.084, 9.846], [4.968, 0.74, 9.708], [10.488, 4.592, 6.744], [1.016, 7.548, 5.334], [10.078, 3.704, 9.753], [3.54, 8.05, 5.962], [9.413, 3.357, 6.888], [7.536, 7.92, 15.397], [10.232, 1.061, 16.532], [0.295, 0.471, 7.946], [10.33, 2.646, 10.948], [10.304, 8.426, 6.002], [5.494, 7.424, 11.926], [1.853, 0.997, 5.907], [9.888, 9.818, 11.702], [6.892, 8.292, 13.949], [3.23, 2.126, 11.972], [4.154, 6.695, 14.781], [0.372, 2.08, 12.356], [9.912, 2.078, 6.02], [6.963, 6.157, 5.964], [6.637, 5.1, 10.9], [0.891, 4.52, 9.218], [3.625, 4.202, 6.065], [1.872, 6.428, 7.465], [3.035, 6.734, 12.086], [7.714, 8.504, 9.294], [3.878, 8.685, 10.281], [5.614, 4.908, 9.597], [8.349, 10.26, 11.778], [3.558, 1.579, 7.834], [3.666, 2.724, 5.376], [6.49, 1.787, 13.288], [4.958, 9.623, 9.456], [3.504, 0.678, 12.634], [4.324, 0.111, 5.76], [2.386, 6.914, 5.981], [5.187, 4.408, 6.433], [7.48, 7.823, 7.867], [9.628, 7.167, 13.411], [4.714, 9.126, 6.305], [2.556, 3.998, 7.289], [10.014, 8.471, 12.584], [8.095, 5.874, 11.014], [5.469, 2.996, 13.534], [0.348, 0.469, 12.393], [6.7, 4.818, 6.81], [1.29, 4.928, 7.701], [8.492, 6.219, 12.602], [8.713, 9.716, 8.959], [6.428, 5.697, 24.636], [1.178, 8.451, 22.876], [2.708, 3.317, 15.559], [1.17, 5.723, 22.684], [9.863, 9.866, 21.014], [9.223, 1.835, 20.564], [6.499, 4.383, 21.077], [4.682, 8.453, 22.864], [4.68, 0.478, 22.679], [6.428, 0.447, 24.632], [1.242, 4.469, 18.888], [2.926, 5.698, 24.63], [9.931, 9.571, 23.173], [8.176, 1.734, 24.269], [3.147, 4.908, 16.918], [8.177, 6.983, 24.266], [1.222, 0.276, 20.526], [4.594, 2.674, 19.407], [2.845, 4.408, 20.928], [4.678, 1.736, 24.263], [4.677, 3.202, 22.874], [3.175, 10.356, 14.426], [5.906, 4.183, 16.723], [9.928, 8.136, 24.701], [5.393, 5.664, 18.731], [4.828, 0.828, 20.517], [6.426, 8.138, 24.688], [3.035, 8.441, 19.128], [4.678, 6.988, 24.258], [2.367, 8.534, 14.074], [6.426, 2.888, 24.697], [4.386, 2.713, 14.745], [1.174, 3.199, 22.873], [9.925, 5.694, 24.636], [8.184, 8.448, 22.876], [1.658, 0.72, 17.232], [9.923, 4.318, 23.166], [9.924, 2.886, 24.694], [6.533, 9.958, 21.025], [9.962, 4.646, 20.968], [4.785, 5.994, 16.89], [2.924, 4.319, 23.166], [8.248, 2.958, 15.869], [2.931, 8.137, 24.687], [2.562, 2.97, 19.333], [9.931, 0.446, 24.645], [8.274, 3.627, 20.495], [3.165, 10.072, 16.551], [2.925, 2.887, 24.693], [2.931, 9.57, 23.162], [8.183, 0.472, 22.688], [4.679, 5.723, 22.681], [8.29, 10.253, 18.878], [1.176, 1.734, 24.265], [2.932, 0.446, 24.63], [2.795, 9.552, 20.986], [6.028, 1.09, 17.281], [4.484, 10.063, 19.021], [5.248, 9.816, 16.914], [6.428, 4.319, 23.168], [8.174, 3.195, 22.873], [1.175, 6.985, 24.265], [1.041, 1.653, 19.036], [7.923, 3.748, 18.552], [8.175, 5.722, 22.684], [1.34, 5.74, 20.445], [2.873, 2.318, 17.406], [1.366, 6.916, 18.7], [1.173, 0.476, 22.684], [2.866, 1.575, 20.788], [6.434, 9.571, 23.162], [6.114, 2.796, 18.14], [9.278, 1.724, 15.196], [0.917, 5.642, 17.17], [0.79, 4.074, 16.257], [5.934, 6.331, 13.546], [7.918, 4.876, 16.711], [1.51, 9.716, 18.722], [0.565, 6.416, 13.536], [6.77, 1.756, 20.133], [4.466, 3.149, 12.21], [5.096, 10.094, 14.849], [6.828, 10.301, 13.26], [1.946, 1.366, 15.182], [6.258, 4.376, 13.781], [9.066, 7.491, 14.933], [3.104, 6.938, 20.484], [2.509, 4.893, 14.196], [8.379, 0.336, 14.732], [9.633, 5.893, 17.27], [4.318, 7.888, 17.597], [1.841, 2.686, 12.635], [9.999, 2.525, 13.694], [1.508, 6.726, 15.944], [8.183, 0.285, 20.464], [4.757, 5.552, 20.592], [6.817, 6.455, 15.794], [2.445, 6.664, 13.844]]}, "structure_after_r2SCAN": {"cell_angstrom": [10.5, 10.5, 30.0], "elements": "O O Si O O O O Si O O O Si O O O Si O Si Si O O O O O O O Si O Si Si O O O Si O O Si O Si O Si O O O O Si O O Si O Si O O O O Si O O Si O O Si Si O O Si Si O Si Si O O O O Hf O O O O O O O O O Hf Hf O Hf Hf O O Hf O Hf O O O Hf O Hf Hf O O O O O O Hf Hf O O O Hf Hf O O Hf O Hf O O Hf O O O Hf O O O O Hf Hf O Hf O O O Hf O O O O Hf Hf Mo Mo O In In O O O O O In O O O O O O O O O O O Mo In O Mo", "tags": "10001001100001100100101100100110101011111001100111110011100001001111001122121112221222121112211211212121222122111212121122221221111222112111212111111111111111111111111111", "positions_angstrom": [[6.42, 9.132, 9.954], [10.329, 9.98, 5.524], [3.38, 1.358, 6.228], [6.757, 5.049, 8.421], [0.338, 9.466, 10.241], [6.169, 8.656, 5.724], [4.841, 9.188, 7.906], [4.274, 7.264, 10.928], [7.287, 8.753, 16.411], [3.032, 5.545, 5.299], [8.821, 7.913, 5.6], [7.364, 7.682, 6.268], [7.902, 3.769, 6.452], [8.268, 7.294, 10.232], [2.955, 2.109, 10.328], [0.332, 0.782, 6.343], [10.494, 8.426, 7.633], [4.131, 2.072, 9.227], [10.331, 9.633, 8.722], [9.469, 2.91, 8.448], [9.151, 4.789, 10.337], [4.723, 3.605, 9.048], [4.554, 6.123, 9.772], [5.026, 0.757, 9.675], [10.488, 4.592, 6.744], [1.016, 7.548, 5.334], [10.122, 3.673, 9.737], [3.54, 8.05, 5.962], [9.413, 3.357, 6.888], [7.764, 7.782, 15.248], [10.447, 0.939, 16.397], [0.295, 0.471, 7.946], [10.444, 2.627, 10.924], [10.304, 8.426, 6.002], [5.524, 7.482, 11.88], [1.853, 0.997, 5.907], [10.029, 9.756, 11.669], [7.14, 8.158, 13.803], [3.355, 2.07, 11.898], [4.348, 6.567, 14.623], [0.513, 2.035, 12.307], [9.912, 2.078, 6.02], [6.963, 6.157, 5.964], [6.66, 5.131, 10.891], [0.916, 4.517, 9.217], [3.625, 4.202, 6.065], [1.872, 6.428, 7.465], [3.11, 6.645, 11.954], [7.734, 8.506, 9.289], [3.894, 8.71, 10.26], [5.627, 4.907, 9.586], [8.489, 10.167, 11.704], [3.558, 1.579, 7.834], [3.666, 2.724, 5.376], [6.683, 1.705, 13.099], [4.984, 9.638, 9.444], [3.656, 0.604, 12.489], [4.324, 0.111, 5.76], [2.386, 6.914, 5.981], [5.187, 4.408, 6.433], [7.48, 7.823, 7.867], [9.807, 7.074, 13.311], [4.714, 9.126, 6.305], [2.556, 3.998, 7.289], [10.198, 8.419, 12.553], [8.155, 5.855, 10.957], [5.67, 2.912, 13.366], [0.482, 0.425, 12.334], [6.7, 4.818, 6.81], [1.29, 4.928, 7.701], [8.632, 6.172, 12.52], [8.724, 9.726, 8.96], [6.824, 5.531, 24.39], [1.574, 8.285, 22.629], [2.907, 3.172, 15.361], [1.566, 5.557, 22.438], [10.245, 9.688, 20.774], [9.578, 1.659, 20.312], [6.867, 4.207, 20.837], [5.078, 8.286, 22.618], [5.076, 0.311, 22.432], [6.824, 0.28, 24.385], [1.59, 4.306, 18.672], [3.322, 5.532, 24.384], [10.327, 9.404, 22.927], [8.572, 1.568, 24.022], [3.406, 4.749, 16.736], [8.573, 6.816, 24.02], [1.603, 0.114, 20.3], [4.965, 2.509, 19.118], [3.235, 4.238, 20.689], [5.074, 1.569, 24.016], [5.073, 3.035, 22.627], [3.371, 10.217, 14.256], [6.153, 4.027, 16.575], [10.324, 7.969, 24.454], [5.796, 5.692, 18.489], [5.216, 0.665, 20.267], [6.822, 7.972, 24.441], [3.359, 8.276, 18.91], [5.074, 6.821, 24.011], [2.552, 8.414, 13.936], [6.822, 2.722, 24.451], [4.595, 2.597, 14.575], [1.57, 3.032, 22.626], [10.321, 5.527, 24.39], [8.58, 8.281, 22.629], [1.891, 0.578, 17.043], [10.319, 4.151, 22.92], [10.32, 2.72, 24.447], [6.918, 9.785, 20.769], [10.35, 4.457, 20.744], [5.043, 5.844, 16.667], [3.32, 4.153, 22.92], [8.4, 2.803, 15.811], [3.327, 7.971, 24.441], [2.934, 2.809, 19.096], [10.327, 0.279, 24.398], [8.653, 3.457, 20.274], [3.418, 9.962, 16.349], [3.321, 2.721, 24.446], [3.327, 9.404, 22.916], [8.579, 0.306, 22.442], [5.075, 5.556, 22.434], [8.679, 10.077, 18.635], [1.572, 1.568, 24.018], [3.328, 0.28, 24.383], [3.168, 9.373, 20.758], [6.341, 0.904, 16.996], [4.836, 9.89, 18.791], [5.491, 9.658, 16.698], [6.824, 4.153, 22.921], [8.57, 3.028, 22.627], [1.571, 6.818, 24.018], [1.372, 1.514, 18.859], [8.27, 3.623, 18.364], [8.571, 5.556, 22.438], [1.702, 5.567, 20.23], [3.135, 2.156, 17.175], [1.641, 6.767, 18.526], [1.569, 0.31, 22.438], [3.265, 1.399, 20.531], [6.83, 9.404, 22.916], [6.51, 2.577, 17.885], [9.441, 1.599, 15.1], [1.184, 5.491, 17.008], [1.016, 3.937, 16.08], [6.093, 6.256, 13.369], [8.152, 4.798, 16.591], [1.834, 9.561, 18.517], [0.719, 6.279, 13.388], [7.136, 1.57, 19.87], [4.621, 3.069, 12.07], [5.31, 9.947, 14.622], [6.96, 10.194, 13.135], [2.133, 1.216, 15.006], [6.434, 4.3, 13.626], [9.306, 7.375, 14.851], [3.477, 6.75, 20.224], [2.709, 4.776, 14.032], [8.546, 0.22, 14.612], [9.91, 5.749, 17.145], [4.534, 7.742, 17.326], [1.989, 2.621, 12.624], [10.13, 2.475, 13.632], [1.748, 6.584, 15.768], [8.573, 0.094, 20.224], [5.158, 5.401, 20.334], [7.048, 6.313, 15.62], [2.589, 6.542, 13.732]]}, "run_times": ["melt and quench of 2 cells with the learned potential PET-MAD, 64 runs (170 atoms): 1,964 to 9,350 s each on 4 vCPUs (AMD EPYC, Intel Xeon).", "r²SCAN relaxation, 128 runs (170 atoms): 116 to 1,309 s each on 16 vCPUs (AMD EPYC, Intel Xeon).", "HSE06 single point, 4 runs (170 atoms): 805 to 995 s each on 16 vCPUs (Intel Xeon)."]}